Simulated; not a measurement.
{"formula": "Rb4CoO4", "space_group": "P4_2/nmc", "property": "magnetic ground state among collinear orders", "method": {"name": "r²SCAN+U (U = 2.3 eV on Co)", "program": "dft", "known_error": "On oxides and halides with a U in our tests, it told rightly whether a magnet has a net moment or is an antiferromagnet in 158 of 184, missed measured ordered moments by 0.3 μB on average, and gave an order to 10 of 11 that really have none. Its competing phases and elements may have used any of our builds. Put on one zero, their energies agreed within 0.13 meV per atom in nine of ten, but about one magnetic run in fifty ended in another state."}, "notes": ["The moments are spins alone, and a site's is that within a sphere whose radius is about 0.4 of its atom's shortest bond.", "In our tests on oxides, the gap in r²SCAN with a U missed measured ones by 0.5 eV on average, and was about as often too wide as too narrow."], "caution": "Some of these results are doubtful; see the notes after them.", "structure": {"origin_choice": 2, "cell": {"a": 7.728, "c": 6.09}, "sites": [["Rb", "8g", 0.25, 0.0324, 0.6176], ["Co", "2a", 0.75, 0.25, 0.75], ["O", "8g", 0.25, 0.558, 0.0782]], "relaxed_in": "r²SCAN+U (U = 2.3 eV on Co)", "starting_structure": "a calculated one from the Alexandria database"}, "values": {"magnetic_order": "antiferromagnetic", "kind_of_order_is_decided_in_this_method": true, "net_moment_μB_per_formula_unit": 0.0, "site_moments_μB": {"Co": [2.97, -2.97], "O": [0.37, -0.37]}, "list_of_orders": [{"order": "the ground state's order (spins opposed in none of the Co–Co pairs at 6.09 Å and all at 6.26 Å)", "energy_meV_per_magnetic_atom": -3.3}, {"order": "spins opposed in none of the Co–Co pairs at 6.09 Å and half at 6.26 Å", "energy_meV_per_magnetic_atom": -1.8}, {"order": "spins opposed in all of the Co–Co pairs at 6.09 Å and half at 6.26 Å", "energy_meV_per_magnetic_atom": -0.8}, {"order": "parallel spins", "energy_meV_per_magnetic_atom": 0}]}, "ground_state": {"method": "r²SCAN+U", "program": "dft", "energy_above_hull_meV_per_atom": 23}, "notes_on_the_results": {"notes": ["By their coarse meshes of k-points, the list's energies can be several meV off.", "The crystal lies 23 meV per atom above another structure of this formula, one built by analogy with a form of Rb₄SiO₄, in space group P2_1/c.", "Spins are parallel out to 6.09 Å, and opposed in all of the Co–Co pairs at 6.26 Å and in none at 7.73 Å. The spins form alternating (100) layers, 3.9 Å apart. With its spins parallel, the net moment is 5.00 μB per formula unit, which counts the spin outside the spheres too.", "This is the lowest state found from five collinear starts. The list's distances and energies, per Co, are from rougher runs with fewer k-points, on the structure relaxed from parallel spins. With the full k-points, and relaxed only where that promised a gain, this state lies 3.3 meV per Co below parallel spins. Relaxing this order promised next to no gain, so its structure is the one to which the parallel start relaxed. The list leaves out the state without moments, which lies at +1942."]}}